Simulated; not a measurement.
{"property": "XPS core-level shifts at a defect", "host": "hexagonal La₂O₃", "formula": "La2O3", "space_group": "P-3m1", "defect": "Zr on a site of La", "symbol": "Zr_La(+1)", "charge": 1, "series": ["Core-level shifts of the host's atoms around a guest on a site of La in hexagonal La₂O₃"], "method": "Every value is calculated by DFT, and not measured, in the plane-wave PAW program VASP 6.6.1. The cell has 120 sites, on a lattice from r²SCAN in our DFT code, with one mean-value k-point, a cutoff of 410 eV and the PAW files La, O and Zr_sv. The start is the lowest state of this charge in an earlier search of many sites, shapes and spins, in r²SCAN and HSE06. Its relaxation is in the meta-GGA r²SCAN, as a closed shell. That state's bonds, charges and core levels are used to choose at most three atoms, within 5.5 Å of the defect. On that structure, r²SCAN, the screened hybrid HSE06 and the GGA PBEsol give each one's binding energy as the difference of two total energies (ΔSCF), without and with a whole core hole. Its electron leaves the cell, the valence electrons relax, and the atoms and the other core electrons are held. The hole has no spin, and there is no spin–orbit coupling. Such an energy holds a constant of the PAW file, so only its shift is given, from a reference in the same supercell. Our own code aligns each cell with the perfect one by its far atoms' core levels, and takes out the potential of a charged defect's images, as Kumagai and Oba's point charges (Phys. Rev. B 89, 195205) in the crystal's calculated static permittivity. Bader charges are from critic2, with the smooth valence density summed in the whole density's basins, so they can differ from all-electron ones. The warm-ups start from neutral atoms' density, which in a charged cell draws a harmless warning from VASP's mixer (BRMIX).", "definitions": "A positive shift is to a higher binding energy. It's that between two peaks of one sample, with one Fermi level, in the limit of few defects. A defect that moves the Fermi level also moves all the peaks together, which isn't counted. A charged defect's own potential is counted, with no screening by free carriers or by a nearby defect of the other sign. The initial-state part is from the Kohn–Sham core level in the ground state, and the screening part is the rest, which is negative where the electrons screen the hole better than at the reference. The final state is the one that an SCF with a closed shell reached, and there are no satellites, widths or intensities. Few atoms lie beside a dilute defect, so a shift doesn't show that its peak could be seen. A small v is a vacancy.", "lab_check": "This method missed its lab check, whose mark was a mean miss of 25%. On 36 shifts of a host's atom with one or two known bonds changed, r²SCAN's mean miss was 0.63 eV, or 56% of the measured shifts' mean size (59% in HSE06 and 52% in PBEsol). Of the 34 that were measured at 0.3 eV or more, it gave 33 the right sign and 1 almost no shift, but it gave the smaller shift of Si–H in silicon the wrong sign. All are lines of O, C, Si, Ge or As, so no metal's line was checked, and none was measured at a lone defect in a bulk crystal. They are of the same bond at a surface, at an interface or in a film, where its strain, screening and charge differ. Our shift was too large in 13 of the 14 where our defect was charged (mostly O–H), and too small in 15 of the 22 where it was neutral. On 6 shifts between two forms of a guest, mostly in heavily doped or implanted samples, r²SCAN's mean miss was 2.55 eV (89%), with every sign right. Most of that miss is from two shifts in SiO₂ between forms of opposite charge, which it made about 2.5 times too large.", "known_error": "In our tests in r²SCAN, a cell about twice as large moved 35 shifts at 16 charged defects by a mean 0.02 eV (1.5% of their mean size) and at most 0.08, and 12 shifts at 6 neutral ones by a mean 0.04 eV (6%) and at most 0.15, at a deep defect in silicon. A cutoff of 600 eV with harder PAW files for the light elements moved 20 shifts by a mean 0.01 eV (0.7%). Like atoms' core levels in the perfect cells differ by up to 0.04 eV, and mostly by under 0.01, so a shift of under 0.1 eV means little. Searching 61 defects again, with three times the random moves, found a lower state at 7 of their 183 stable charges (4%).", "notes": ["Zr's own line isn't given, as this defect is the reference for Zr's other forms in this crystal."], "lines": [{"line": "O 1s", "atom": "O6", "which": "the O whose bonds the defect changes most, or one of several such, which is on or near a site of its own, 2.2 Å from the nearest part of the defect", "neighbours_in_r²SCAN": "1 Zr at 2.24 Å, 4 La at 2.60 to 2.79 Å and 2 O at 2.76 to 2.81 Å", "Bader_charge_in_r²SCAN_e": -1.42, "against": "the line of O on the same kind of site in the perfect crystal", "shift_eV": {"r²SCAN": 0.3, "HSE06": 0.31, "PBEsol": 0.27}, "shift_from_the_mean_line_of_all_its_sites_eV": {"r²SCAN": 0.04, "HSE06": 0.05, "PBEsol": 0.01}, "agreement_between_methods": "The three methods agree on the sign. They span 0.04 eV, or 14% of their mean size.", "parts_in_r²SCAN_eV": {"initial_state": 0.25, "screening": 0.05}, "alignment_and_images_included_in_r²SCAN_eV": 0.04, "reference_sites_in_r²SCAN": [{"is_this_atom's": true, "share": 0.33, "neighbours": "6 La at 2.73 Å", "Bader_charge_e": -1.44, "shift_from_the_mean_eV": -0.26}, {"share": 0.67, "neighbours": "4 La at 2.37 to 2.45 Å", "Bader_charge_e": -1.36, "shift_from_the_mean_eV": 0.13}]}, {"line": "O 1s", "atom": "O2", "which": "of the O at and around the defect, the one with the largest initial-state shift, which is on or near a site of its own, 2.1 Å from the nearest part of the defect", "neighbours_in_r²SCAN": "1 Zr at 2.06 Å, 3 La at 2.41 to 2.44 Å and 1 O at 2.63 Å", "Bader_charge_in_r²SCAN_e": -1.34, "against": "the line of O on the same kind of site in the perfect crystal", "shift_eV": {"r²SCAN": 0.5, "HSE06": 0.53, "PBEsol": 0.48}, "shift_from_the_mean_line_of_all_its_sites_eV": {"r²SCAN": 0.63, "HSE06": 0.66, "PBEsol": 0.61}, "agreement_between_methods": "The three methods agree on the sign. They span 0.05 eV, or 10% of their mean size.", "parts_in_r²SCAN_eV": {"initial_state": 0.42, "screening": 0.08}, "alignment_and_images_included_in_r²SCAN_eV": 0.04, "reference_sites_in_r²SCAN": [{"share": 0.33, "neighbours": "6 La at 2.73 Å", "Bader_charge_e": -1.44, "shift_from_the_mean_eV": -0.26}, {"is_this_atom's": true, "share": 0.67, "neighbours": "4 La at 2.37 to 2.45 Å", "Bader_charge_e": -1.36, "shift_from_the_mean_eV": 0.13}]}], "structure_in_r²SCAN": {"shape": "One Zr lies on a 7-fold site of La, with 6 O at 2.06 to 2.24 Å.", "largest_force_eV_per_Å": 0.03, "triplet_above_the_closed_shell_at_this_structure_and_k_point_eV": 4.3, "nearest_and_most_shifted_atoms": {"columns": "atom, x, y and z (Å from the defect's middle), Bader charge (e), and initial-state shift (eV; La 3d and O 1s) from its own site in the perfect crystal, or for one of the defect's own atoms from its reference", "rows": ["Zr1 0.000 0.000 0.000 +2.58 –", "O2 0.000 -1.973 -0.586 -1.34 +0.42", "O3 1.685 1.264 -0.428 -1.37 +0.21", "O4 -1.685 1.264 -0.428 -1.37 +0.21", "O5 0.000 0.120 -2.174 -1.35 +0.22", "O6 -1.537 -0.766 1.432 -1.42 +0.25", "O7 1.538 -0.767 1.432 -1.42 +0.25", "O8 0.000 2.653 1.832 -1.42 -0.03", "La9 0.001 -2.090 -3.024 +2.10 +0.06", "La10 0.001 -1.982 3.143 +2.11 -0.01", "La11 -1.907 1.324 -2.932 +2.09 +0.09", "La12 1.905 1.326 -2.932 +2.09 +0.08", "La13 -1.937 -3.203 0.155 +2.09 +0.20", "La14 1.939 -3.202 0.155 +2.09 +0.20", "La15 -3.821 0.253 0.187 +2.09 +0.26", "La16 3.822 0.252 0.187 +2.09 +0.26"]}, "primitive_cell_Å": ["3.9352 0.0000 0.0000", "-1.9676 3.4080 0.0000", "0.0000 0.0000 6.1270"], "supercell_matrix": [[2, 4, 0], [2, -2, 0], [-1, -2, -2]], "nearest_image_Å": 13.6}, "run_times": ["r²SCAN relaxation in VASP, with core levels and a triplet's single point (120 atoms): 4,998 s on 16 vCPUs (AMD EPYC).", "r²SCAN relaxation of the perfect cell in VASP, with core levels (120 atoms): 1,021 s on 16 vCPUs (AMD EPYC).", "r²SCAN single point in VASP, and its Bader charges in critic2, 2 runs (120 atoms): 481 to 2,693 s each on 16 vCPUs (AMD EPYC).", "r²SCAN single points without a core hole and with each, in VASP, from a semilocal warm-up, 2 runs (120 atoms): 1,257 to 2,306 s each on 16 vCPUs (AMD EPYC).", "HSE06 single point without a core hole, in VASP, from a semilocal warm-up, 2 runs (120 atoms): 1,283 to 1,659 s each on 16 vCPUs (AMD EPYC, Intel Xeon).", "HSE06 single point with a core hole, in VASP, from a semilocal warm-up, 4 runs (120 atoms): 1,027 to 1,683 s each on 16 vCPUs (AMD EPYC, Intel Xeon).", "PBEsol single points without a core hole and with each, in VASP, from a semilocal warm-up, 2 runs (120 atoms): 533 to 1,007 s each on 16 vCPUs (AMD EPYC, Intel Xeon).", "PBEsol single point without a core hole, in VASP, from a semilocal warm-up (120 atoms): 292 s on 16 vCPUs (AMD EPYC)."]}